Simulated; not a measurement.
{"formula": "Ti3W", "space_group": "Fm-3m", "property": "phonon-limited electrical resistivity", "method": {"name": "An attempt at harmonic phonons and their coupling to the electrons by linear response in r²SCAN, without spin–orbit coupling", "program": "dft", "known_error": "In our tests, several metals that have been made had an imaginary phonon in PBEsol, and of the 48 that didn't, three had one in r²SCAN."}, "notes": ["The run wasn't on the structure given, but on the one to which it relaxes again in r²SCAN without moments.", "The remaining notes are on the crystal's structure and ground state.", "r²SCAN can give a metal moments that are too large, or that the real one lacks, and can choose the wrong order."], "values": {"resistivity_300K_microohm_cm": null}, "structure": {"cell": {"a": 6.418}, "sites": [["Ti", "4a", 0, 0, 0], ["Ti", "8c", 0.25, 0.25, 0.25], ["W", "4b", 0.5, 0.5, 0.5]], "relaxed_in": "r²SCAN", "starting_structure": "an ordered model of a disordered alloy, made by putting other elements into a structure from the Materials Project or the Crystallography Open Database and relaxing it with the learned potential PET-OMat"}, "ground_state": {"method": "r²SCAN", "program": "dft", "energy_above_hull_meV_per_atom": 81, "magnetic_order": "ferromagnetic"}, "notes_on_the_results": {"notes": ["No value is given. The ground state has moments, which a run in PBEsol didn't keep, and this calculation is of the crystal without them.", "In r²SCAN it has an imaginary harmonic phonon, of 4.0i meV at Γ. The crystal may distort, or be held by its atoms' own motion, or the functional may be wrong. A mode this small can also come from too few k-points. Over the three modes of that frequency, Ti has 89% of the atoms' mean square displacement and W 11%. Of the mean square motion between Ti and its nearest neighbours (Ti and W), 33% is along the bonds and the rest across them. The run stops at the first phonon past about 2.5i meV, so any that it hadn't reached may be more strongly imaginary.", "The remaining notes are on the crystal's structure and ground state.", "Another structure of this formula, one from Alexandria in space group P2_1/m, lies 12 meV per atom below the crystal."]}, "run_times": {"this_property": ["r²SCAN single point (4 atoms, 5×5×5 k-mesh): 5 s on 4 vCPUs (AMD EPYC).", "r²SCAN relaxation, 2 runs (4 atoms, 4 steps): 6 s (8×8×8 k-mesh) and 11 s (15×15×15 k-mesh) on 4 vCPUs (AMD EPYC).", "r²SCAN DFPT electron–phonon coupling with its ground state, Boltzmann resistivity and Eliashberg equations, stopped early after an imaginary phonon (4 atoms, 9×9×9 k-mesh, 3×3×3 q-mesh): 34 s on 16 vCPUs (AMD EPYC).", "Together these used 11 vCPU-minutes."]}}